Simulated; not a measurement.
{"molecule": "NiCl2(cod)", "what": "The cross section and rate for the ionisation of dichloro(1,5-cyclooctadiene)nickel by electrons, with its polarisability, in the gas", "formula": "C8H12Cl2Ni", "ligands": {"cod": "1,5-cyclooctadiene"}, "about": "Each species is calculated as one molecule in vacuum, in its lowest form found. Molecules are chosen to fill series, and some have never been made.", "series": ["The ions of MCl2(cod), in the gas", "The ions of NiCl2L (L neutral), in the gas"], "method": {"structure": "The lowest form found of the neutral, a triplet, from starts that the learned potential OrbMol-v2 proposed. It was relaxed in ωB97X-D3(BJ), in PySCF.", "cross_section": "The binary-encounter-Bethe (BEB) model of Kim and Rudd (Phys. Rev. A 50, 3954), a formula with no fitted constant, on the binding and kinetic energies of Hartree–Fock orbitals from PySCF 2.15.1. Those are in def2-TZVP. The level with the largest share (36%) of the orbital that ωB97X-D3(BJ)'s ion lacks is moved to ωB97M-V's vertical ionisation energy, as is any that lies above that, and the others keep Hartree–Fock's energies, which are often too deep. The rates depend strongly on those levels, so they're rougher than the peak. It's the total over all the ions that a collision gives, but leaves out excitation followed by autoionisation. Orbitals of like energies are listed together. Atoms beyond Ne have that basis uncontracted, and SBKJC core potentials, after Huo and Kim (Chem. Phys. Lett. 319, 576). Ionisation from those cores is left out.", "on_G₀W₀'s_levels": "The same sum, on ωB97X-D3(BJ)'s orbitals in that basis, with their binding energies from PySCF's G₀W₀ (density-fitted, by analytic continuation), and with no level moved. Each estimates a band of the photoelectron spectrum, without spin–orbit coupling, though beyond about 20 eV a real band often breaks up into satellites. Levels that DFT puts deeper than 40 eV only keep DFT's energies, and are marked so. A level's make-up is Löwdin's, in the free atoms' orbitals. Each spin has levels of its own, which only roughly stand for the ion's multiplets.", "dipole_and_polarisability": "ωB97M-V without its VV10 term, in PySCF, with all electrons in x2c-TZVPPall and diffuse functions. The polarisability is the electronic part alone, from the dipole in small static fields."}, "checks_against_measurements": ["On 1 measured peak cross section of a transition metal's compound, BEB on Hartree–Fock's levels is off by 0.30 Å² (2.0%), but that is too few to judge. BEB on G₀W₀'s levels is off by 9.7%.", "The rates, and the cross sections away from the peak, aren't checked.", "On 23 measured first photoelectron bands of transition metals' compounds (mostly closed shells), G₀W₀ is off by a mean of 0.25 eV (2.6%) and at most 0.7 eV, which passes the limit of 5% that was set beforehand. Their deeper levels aren't checked.", "On 16 measured polarisabilities (of hydrides, halides, three metallocenes and OsO4), ωB97M-V is off by a mean of 0.31 Å³ (3.6%), which passes the limit of 6% that was set beforehand, as do its trends. It had no case like this one, so this counts as unchecked."], "vertical_ionisation_energy_eV": {"ωB97M-V": 9.32, "PBE0-D3(BJ)": 8.9, "r²SCAN-D4": 8.42, "B2GP-PLYP-D3(BJ)": 9.07}, "Hartree–Fock_orbitals_[binding_eV,kinetic_eV,electrons]": [[10.4, 36.1, 2], [10.6, 32.2, 1, "moved to the ionisation energy"], [10.9, 30.8, 4], [11.0, 28.3, 1], [11.6, 26.6, 5], [11.8, 26.8, 1], [13.2, 27.4, 2], [13.5, 34.1, 4], [14.1, 35.8, 2], [14.6, 31.1, 2], [15.3, 32.6, 4], [16.5, 29.8, 1], [16.5, 35.5, 3], [17.1, 29.0, 2], [17.4, 167.3, 1], [17.6, 210.8, 2], [17.9, 34.4, 1], [18.2, 89.0, 1], [18.3, 30.1, 2], [18.8, 84.4, 1], [19.3, 46.8, 1], [19.7, 223.1, 1], [19.8, 189.0, 2], [20.2, 31.3, 1], [20.3, 77.4, 1], [21.2, 225.5, 2], [21.4, 37.6, 1], [21.5, 68.5, 1], [23.3, 37.0, 1], [23.4, 43.7, 1], [25.8, 37.7, 2], [26.8, 38.8, 2], [27.5, 16.1, 3], [27.8, 19.2, 1], [29.5, 36.3, 2], [30.0, 40.8, 2], [31.7, 35.8, 2], [86.7, 125.7, 3], [93.8, 127.6, 3], [133.3, 66.2, 1], [139.3, 66.9, 1], [306.7, 435.9, 16]], "BEB_cross_section_Å²": {"10 eV": 0.0524, "12 eV": 0.8, "15 eV": 3.48, "20 eV": 8.92, "30 eV": 17.2, "50 eV": 24.6, "70 eV": 26.3, "100 eV": 25.8, "200 eV": 20.9, "500 eV": 12.5, "1000 eV": 7.68}, "its_peak": {"eV": 77, "Å²": 26.4}, "BEB_rate_coefficient_for_Maxwellian_electrons_m³_per_s": {"kT = 2 eV": {"value": 5.3e-16, "with_the_methods'_highest_and_lowest_ionisation_energies": [5.3e-16, 6.1e-16]}, "kT = 3 eV": {"value": 4.7e-15, "with_the_methods'_highest_and_lowest_ionisation_energies": [4.7e-15, 5e-15]}, "kT = 5 eV": {"value": 3.2e-14, "with_the_methods'_highest_and_lowest_ionisation_energies": [3.2e-14, 3.3e-14]}, "kT = 10 eV": {"value": 1.7e-13, "with_the_methods'_highest_and_lowest_ionisation_energies": [1.7e-13, 1.8e-13]}}, "on_G₀W₀'s_levels": {"G₀W₀_levels_[binding_eV,kinetic_eV,electrons,make-up]": [[9.6, 55.3, 3, "79% Cl 3p"], [9.9, 45.3, 2, "73% Cl 3p"], [10.1, 41.5, 1, "93% Cl 3p"], [10.3, 35.9, 2, "82% Cl 3p"], [10.5, 39.2, 1, "84% Cl 3p"], [10.8, 34.2, 1, "82% Cl 3p"], [10.9, 29.6, 1, "67% Cl 3p, 23% C 2p"], [10.9, 41.8, 1, "61% C 2p, 21% Cl 3p"], [11.0, 32.9, 1, "64% C 2p, 21% Cl 3p"], [11.1, 29.8, 1, "50% Cl 3p, 42% C 2p"], [12.0, 184.5, 2, "76% Ni 3d"], [12.1, 76.2, 1, "33% C 2p, 26% Cl 3p"], [12.3, 39.1, 2, "54% C 2p"], [12.3, 44.0, 1, "48% C 2p, 22% H 1s"], [12.3, 175.7, 1, "73% Ni 3d"], [12.5, 36.0, 2, "60% C 2p, 35% H 1s"], [13.0, 40.9, 2, "74% C 2p, 20% H 1s"], [13.1, 213.0, 1, "86% Ni 3d"], [13.4, 151.5, 1, "55% Ni 3d, 27% C 2p"], [13.4, 188.0, 1, "75% Ni 3d"], [13.5, 34.1, 1, "60% C 2p, 35% H 1s"], [13.5, 40.8, 1, "57% C 2p, 33% H 1s"], [13.8, 124.5, 1, "45% Ni 3d, 37% C 2p"], [13.9, 47.8, 1, "68% C 2p, 20% H 1s"], [14.1, 35.7, 2, "68% C 2p, 24% H 1s"], [14.3, 126.0, 1, "44% Ni 3d, 40% C 2p"], [14.5, 173.1, 1, "66% Ni 3d, 25% C 2p"], [14.8, 116.5, 1, "52% C 2p, 40% Ni 3d"], [15.0, 65.1, 1, "61% C 2p"], [15.1, 33.4, 2, "82% C 2p"], [15.6, 51.7, 1, "61% C 2p, 23% H 1s"], [15.7, 28.7, 1, "68% C 2p, 26% H 1s"], [16.5, 30.1, 4, "68% C 2p, 23% H 1s"], [17.4, 31.6, 2, "56% C 2p, 29% H 1s"], [18.3, 27.9, 2, "57% C 2p, 27% H 1s"], [19.1, 36.9, 2, "48% C 2p, 27% C 2s"], [20.6, 38.1, 2, "44% C 2p, 31% C 2s"], [22.6, 38.6, 2, "45% C 2s, 34% C 2p"], [23.1, 16.1, 4, "91% Cl 3s"], [23.3, 39.2, 2, "45% C 2s, 34% C 2p"], [25.4, 37.3, 2, "61% C 2s"], [25.7, 41.5, 2, "67% C 2s"], [27.1, 36.2, 2, "70% C 2s"], [75.1, 125.4, 3, "100% Ni 3p", "DFT's"], [78.0, 126.6, 3, "100% Ni 3p", "DFT's"], [116.1, 66.0, 1, "99% Ni 3s", "DFT's"], [118.8, 66.4, 1, "99% Ni 3s", "DFT's"], [280.7, 435.5, 16, "99% C 1s", "DFT's"]], "BEB_cross_section_Å²": {"10 eV": 0.0693, "12 eV": 1.26, "15 eV": 4.46, "20 eV": 10.6, "30 eV": 19.9, "50 eV": 27.9, "70 eV": 29.8, "100 eV": 29.3, "200 eV": 23.8, "500 eV": 14.4, "1000 eV": 8.85}, "its_peak": {"eV": 78, "Å²": 29.9}, "BEB_rate_coefficient_for_Maxwellian_electrons_m³_per_s": {"kT = 2 eV": 7.2e-16, "kT = 3 eV": 5.9e-15, "kT = 5 eV": 3.9e-14, "kT = 10 eV": 2e-13}, "agreement": "Its first level, at 9.55 eV, is 2% above ωB97M-V's vertical ionisation energy without its spin–orbit shift. Its peak is 13% above that on Hartree–Fock's levels, and its rate at kT = 3 eV is 27% above theirs."}, "in_ωB97M-V": {"dipole_moment_D": 7.19, "mean_polarisability_Å³": 21.4}, "atoms_in_ωB97X-D3(BJ)_Å": "Ni 0.000 0.000 0.000; Cl 1.360 0.189 1.702; Cl -1.797 1.044 -0.681; C -0.192 -0.877 -2.951; C -0.679 -2.182 -2.285; C -0.914 -2.095 -0.791; C 0.007 -2.354 0.173; C 1.461 -2.719 -0.019; C 2.175 -2.058 -1.219; C 1.863 -0.591 -1.427; C 0.859 -0.095 -2.196; H 0.197 -1.111 -3.959; H -1.051 -0.208 -3.093; H -1.630 -2.465 -2.761; H 0.019 -3.006 -2.490; H -1.939 -1.890 -0.468; H -0.345 -2.374 1.211; H 1.987 -2.441 0.904; H 1.542 -3.816 -0.113; H 1.959 -2.605 -2.147; H 3.259 -2.153 -1.056; H 2.562 0.126 -0.987; H 0.835 0.990 -2.354", "run_times": ["ωB97X-D3(BJ) relaxations of a neutral species, with its vibrations, and its single points in four functionals and with spin–orbit coupling, and its ions at that structure, its Hartree–Fock orbitals and its dipole in small fields, in PySCF (23 atoms): 2,152 s on 16 vCPUs (AMD EPYC).", "ωB97X-D3(BJ) single points of a neutral and its cation, with the neutral's Hartree–Fock orbitals and G0W0 levels, in PySCF (23 atoms): 1,279 s on 16 vCPUs (AMD EPYC)."]}